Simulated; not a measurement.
{"material": "amorphous Si₀.₉Al₀.₁O₀.₄₃N₁.₀₁ on 4H-SiC", "family": "amorphous insulators on GaN and silicon carbide", "design": {"channel": "4H-SiC", "host": "Si", "guest": "Al", "share": 0.1, "nitrogen": 0.7}, "what": "one cell of amorphous Si₀.₉Al₀.₁O₀.₄₃N₁.₀₁", "formula": "Al5N53O22Si47", "method": "Quenched from the melt with the learned potential PET-MAD, which also gave the vibrations, and relaxed with its cell in r²SCAN (our DFT code). The gap with vibrations is from one snapshot, so its difference from the gap at rest is noisy. A gap is at Γ. It passes over one filled level for every 20 anions, and up to as many empty ones that are spread over fewer than ten atoms. The optical permittivity is from r²SCAN in VASP.", "check_against_measurements": {"summary": "Barriers for holes were compared with 18 photoemission values from three groups, mostly of simple oxides on GaN. A change of insulator within one group's values was 0.63 eV off, against 1.03 eV for predicting no change, but among the metal oxides alone it was hardly better than predicting no change. Barriers for electrons failed the same check (1.6 eV off, no better than no change), and oxynitrides, the interface's own dipole and the other properties are unchecked.", "properties": {"barrier for holes": {"bar": "missed, with an error in a change of 0.63 eV, where 0.5 was allowed and predicting no change gives 1.03", "least_change_taken_as_resolved": "0.65 eV"}}, "failed": {"barrier for electrons": "an error in a change of 1.63 eV, against a bar of 0.50 and 1.60 for predicting no change"}}, "known_limit": "Against 12 measured cases on GaN and SiC, ten of this method's conduction edges were within about 0.8 eV, as often high as low. MgO's was about 3 eV too low, and that of an oxide of Al and Ti 1.5 eV too high. So a change in the barrier for electrons between insulators was no better than predicting none.", "caveats": ["By our own rule, a cell is partly crystallised if its cations' strongest Bragg peak is over half a perfect crystal's. Glassy ones have 0.15 to 0.4 of it, and some lie between.", "The hybrid's gaps of these glasses can miss those of real films by about 2 eV either way. Silica's is 9.9 eV against a measured 8.9 (Afanas'ev and Stesmans, 2000), and MgO's barriers on GaN are 2.3 eV for holes and 0.1 for electrons, against a measured 1.2 and 2.8 (Supardan and colleagues, 2019)."], "quench_ps": 13.8, "partly_crystallised": false, "density_g_cm3": 2.651, "optical_permittivity_zz": 3.364, "gap_ev": {"r2scan": 3.413, "hse06": 4.344, "dielectric_dependent_pbe0": 5.507, "dielectric_dependent_pbe0_with_vibrations": 5.481}, "cations": {"Al": {"anions_around": 4.4, "median_bond_angstrom": 1.903}, "Si": {"anions_around": 3.957, "median_bond_angstrom": 1.722}}, "largest_force_left_ev_angstrom": 0.029, "structure_from_learned_potential": {"lattice_angstrom": [[11.71, 0.0, 0.0], [0.0, 11.71, 0.0], [0.0, 0.0, 11.71]], "sites_fractional": [["Al", 0.3096, 0.63, 0.4142], ["N", 0.1993, 0.7468, 0.7618], ["N", 0.4516, 0.4416, 0.5075], ["Si", 0.8495, 0.949, 0.0878], ["Si", 0.5284, 0.1851, 0.7596], ["Si", 0.3686, 0.1673, 0.278], ["N", 0.7083, 0.0027, 0.0694], ["Si", 0.4877, 0.852, 0.3316], ["O", 0.0964, 0.1669, 0.0564], ["O", 0.9836, 0.5189, 0.4619], ["N", 0.4406, 0.0704, 0.7257], ["N", 0.019, 0.9616, 0.4601], ["Si", 0.6073, 0.8516, 0.524], ["N", 0.6311, 0.8227, 0.374], ["Si", 0.4685, 0.6303, 0.2474], ["N", 0.6515, 0.11, 0.8015], ["Al", 0.9503, 0.9586, 0.6047], ["N", 0.3008, 0.0344, 0.0876], ["N", 0.2445, 0.9524, 0.5619], ["O", 0.3157, 0.9202, 0.8614], ["N", 0.6249, 0.987, 0.589], ["Si", 0.6969, 0.6135, 0.6246], ["Si", 0.0574, 0.7369, 0.7189], ["O", 0.5161, 0.866, 0.78], ["N", 0.3636, 0.275, 0.3756], ["N", 0.8927, 0.0916, 0.0991], ["N", 0.3256, 0.4609, 0.9385], ["O", 0.0184, 0.7147, 0.1605], ["Si", 0.3145, 0.2209, 0.5056], ["Si", 0.3284, 0.8517, 0.5328], ["O", 0.9742, 0.2399, 0.7978], ["N", 0.8474, 0.6876, 0.3432], ["Si", 0.9961, 0.1752, 0.1548], ["Si", 0.5092, 0.6707, 0.9689], ["Si", 0.8826, 0.5851, 0.8262], ["N", 0.6126, 0.4949, 0.6639], ["Si", 0.1363, 0.0412, 0.5476], ["Si", 0.22, 0.5534, 0.2277], ["O", 0.1023, 0.3917, 0.9214], ["N", 0.7439, 0.9047, 0.7886], ["Si", 0.3266, 0.4473, 0.5941], ["O", 0.1861, 0.8609, 0.2168], ["N", 0.4779, 0.1492, 0.1861], ["Si", 0.4804, 0.0286, 0.5857], ["Si", 0.1474, 0.7614, 0.1162], ["Si", 0.6404, 0.8033, 0.7866], ["N", 0.2887, 0.2722, 0.0132], ["N", 0.6776, 0.2001, 0.0036], ["Si", 0.611, 0.3148, 0.9515], ["N", 0.2942, 0.043, 0.3199], ["Si", 0.2099, 0.4024, 0.0074], ["N", 0.8451, 0.0711, 0.6535], ["Si", 0.3756, 0.5627, 0.8464], ["N", 0.3749, 0.699, 0.9077], ["O", 0.3058, 0.3078, 0.6138], ["N", 0.0631, 0.0639, 0.6647], ["N", 0.5494, 0.3863, 0.2814], ["Si", 0.4387, 0.9686, 0.8356], ["N", 0.4972, 0.2792, 0.867], ["Si", 0.1097, 0.5734, 0.4766], ["N", 0.8641, 0.8434, 0.9784], ["Al", 0.6605, 0.4539, 0.3728], ["N", 0.4429, 0.9162, 0.2033], ["N", 0.7633, 0.7366, 0.1553], ["N", 0.957, 0.8432, 0.715], ["Si", 0.9006, 0.751, 0.2209], ["Al", 0.5761, 0.269, 0.1828], ["O", 0.2389, 0.6571, 0.1386], ["Si", 0.8638, 0.5559, 0.4096], ["Si", 0.6437, 0.0644, 0.9453], ["N", 0.1586, 0.6183, 0.3434], ["N", 0.6361, 0.7468, 0.9311], ["Si", 0.9877, 0.9743, 0.3229], ["N", 0.6105, 0.5959, 0.3005], ["N", 0.9052, 0.9014, 0.2276], ["N", 0.1801, 0.1656, 0.4727], ["N", 0.3225, 0.5408, 0.7108], ["N", 0.3641, 0.5223, 0.289], ["O", 0.8936, 0.3595, 0.9756], ["N", 0.6398, 0.7503, 0.6285], ["N", 0.7538, 0.6128, 0.7619], ["N", 0.0502, 0.0914, 0.2694], ["O", 0.7673, 0.578, 0.5127], ["Si", 0.4069, 0.3427, 0.9668], ["Si", 0.1734, 0.1287, 0.3324], ["N", 0.8315, 0.5947, 0.9669], ["Si", 0.5692, 0.3849, 0.5791], ["Si", 0.4497, 0.0286, 0.1004], ["Si", 0.9802, 0.3571, 0.867], ["O", 0.9944, 0.6591, 0.8171], ["N", 0.9503, 0.2995, 0.1978], ["N", 0.328, 0.7137, 0.5493], ["Si", 0.2933, 0.9467, 0.2088], ["Si", 0.2564, 0.7936, 0.8897], ["O", 0.1831, 0.449, 0.1373], ["O", 0.6629, 0.3596, 0.4864], ["N", 0.5033, 0.0215, 0.9628], ["O", 0.7248, 0.2247, 0.2185], ["N", 0.7387, 0.4303, 0.1242], ["O", 0.9245, 0.4574, 0.7886], ["N", 0.8102, 0.4466, 0.335], ["O", 0.5512, 0.2669, 0.651], ["O", 0.9315, 0.0274, 0.8586], ["Si", 0.7041, 0.7112, 0.2947], ["Si", 0.4273, 0.4054, 0.3623], ["O", 0.4198, 0.129, 0.5153], ["N", 0.2334, 0.5047, 0.5063], ["Si", 0.6406, 0.5183, 0.8022], ["N", 0.1576, 0.8103, 0.9878], ["Si", 0.7188, 0.0243, 0.7011], ["N", 0.4078, 0.7329, 0.328], ["Si", 0.9565, 0.1124, 0.7462], ["Si", 0.7666, 0.7301, 0.0079], ["Si", 0.2414, 0.6566, 0.6529], ["Al", 0.5909, 0.4891, 0.151], ["N", 0.1001, 0.6586, 0.5989], ["N", 0.5119, 0.6241, 0.1075], ["O", 0.6987, 0.4141, 0.8912], ["N", 0.5232, 0.5544, 0.8734], ["N", 0.5259, 0.3686, 0.0572], ["Si", 0.8859, 0.8961, 0.8367], ["N", 0.4626, 0.9011, 0.4895], ["Si", 0.803, 0.4586, 0.003], ["O", 0.2336, 0.2121, 0.2214], ["Si", 0.2307, 0.1612, 0.0806], ["Si", 0.7582, 0.1398, 0.1084], ["Si", 0.8292, 0.36, 0.2246]]}, "structure_after_r2scan": {"lattice_angstrom": [[11.777, 0.186, -0.061], [0.186, 11.798, -0.138], [-0.061, -0.138, 11.496]], "sites_fractional": [["Al", 0.3089, 0.6329, 0.4135], ["N", 0.1943, 0.7487, 0.7665], ["N", 0.453, 0.4404, 0.5091], ["Si", 0.8486, 0.947, 0.0893], ["Si", 0.5278, 0.185, 0.7573], ["Si", 0.3679, 0.168, 0.2779], ["N", 0.7094, 0.0057, 0.0709], ["Si", 0.4864, 0.8508, 0.3303], ["O", 0.0967, 0.1661, 0.0494], ["O", 0.9887, 0.5172, 0.4586], ["N", 0.4393, 0.0726, 0.7242], ["N", 0.0284, 0.9637, 0.461], ["Si", 0.606, 0.8488, 0.5239], ["N", 0.6296, 0.819, 0.3729], ["Si", 0.4688, 0.6306, 0.2486], ["N", 0.6505, 0.1099, 0.7998], ["Al", 0.956, 0.9558, 0.6043], ["N", 0.3024, 0.0371, 0.0848], ["N", 0.2514, 0.9594, 0.5678], ["O", 0.3151, 0.9228, 0.8604], ["N", 0.6222, 0.9847, 0.5861], ["Si", 0.6948, 0.6104, 0.6251], ["Si", 0.0545, 0.7342, 0.7213], ["O", 0.5117, 0.8667, 0.7756], ["N", 0.3612, 0.2788, 0.375], ["N", 0.8949, 0.0859, 0.0981], ["N", 0.3245, 0.4621, 0.9391], ["O", 0.0199, 0.7194, 0.1606], ["Si", 0.3141, 0.2236, 0.5054], ["Si", 0.3283, 0.8526, 0.5346], ["O", 0.9665, 0.2363, 0.7996], ["N", 0.8485, 0.682, 0.3425], ["Si", 0.9979, 0.1698, 0.1503], ["Si", 0.5097, 0.6736, 0.9697], ["Si", 0.8823, 0.582, 0.8267], ["N", 0.6138, 0.4938, 0.663], ["Si", 0.1381, 0.0445, 0.5518], ["Si", 0.2204, 0.5577, 0.2246], ["O", 0.1042, 0.3887, 0.9147], ["N", 0.7396, 0.9035, 0.7885], ["Si", 0.3282, 0.4495, 0.5933], ["O", 0.1897, 0.8646, 0.221], ["N", 0.4786, 0.1493, 0.1869], ["Si", 0.4771, 0.0275, 0.582], ["Si", 0.1475, 0.766, 0.1182], ["Si", 0.6369, 0.805, 0.7857], ["N", 0.2898, 0.2744, 0.0139], ["N", 0.6767, 0.2002, 0.0049], ["Si", 0.6117, 0.3163, 0.9521], ["N", 0.2965, 0.0461, 0.3191], ["Si", 0.2098, 0.404, 0.0039], ["N", 0.8439, 0.0638, 0.6529], ["Si", 0.3745, 0.5649, 0.8505], ["N", 0.3736, 0.7027, 0.9106], ["O", 0.308, 0.3124, 0.6158], ["N", 0.0616, 0.0616, 0.6699], ["N", 0.5503, 0.3856, 0.2844], ["Si", 0.4354, 0.9716, 0.8332], ["N", 0.4969, 0.2794, 0.8672], ["Si", 0.1117, 0.5734, 0.4736], ["N", 0.8614, 0.8405, 0.9776], ["Al", 0.6625, 0.4522, 0.377], ["N", 0.4434, 0.9155, 0.2005], ["N", 0.763, 0.7391, 0.1566], ["N", 0.9552, 0.8416, 0.7137], ["Si", 0.9007, 0.7514, 0.2235], ["Al", 0.5758, 0.2664, 0.1839], ["O", 0.2385, 0.6589, 0.1351], ["Si", 0.8658, 0.5517, 0.4093], ["Si", 0.6425, 0.065, 0.9447], ["N", 0.1577, 0.6227, 0.342], ["N", 0.6338, 0.7482, 0.9305], ["Si", 0.9942, 0.9737, 0.3217], ["N", 0.6125, 0.5931, 0.3025], ["N", 0.9048, 0.9011, 0.2314], ["N", 0.1801, 0.1676, 0.4762], ["N", 0.3215, 0.5442, 0.7118], ["N", 0.3653, 0.5249, 0.287], ["O", 0.8981, 0.363, 0.9761], ["N", 0.6378, 0.748, 0.6287], ["N", 0.7524, 0.609, 0.7636], ["N", 0.0541, 0.0876, 0.2661], ["O", 0.7687, 0.5761, 0.5131], ["Si", 0.4068, 0.3433, 0.9686], ["Si", 0.1738, 0.1298, 0.3322], ["N", 0.8312, 0.5931, 0.9696], ["Si", 0.5713, 0.3819, 0.5793], ["Si", 0.4508, 0.0284, 0.1], ["Si", 0.9806, 0.3556, 0.8647], ["O", 0.9903, 0.6569, 0.8163], ["N", 0.9497, 0.2936, 0.1958], ["N", 0.3261, 0.7162, 0.5521], ["Si", 0.2939, 0.9491, 0.2052], ["Si", 0.2558, 0.8005, 0.8926], ["O", 0.1793, 0.4538, 0.1351], ["O", 0.6671, 0.3559, 0.4877], ["N", 0.504, 0.0226, 0.9606], ["O", 0.728, 0.2267, 0.2216], ["N", 0.7383, 0.4269, 0.1239], ["O", 0.9263, 0.4552, 0.7844], ["N", 0.8116, 0.4408, 0.3388], ["O", 0.5521, 0.2656, 0.6492], ["O", 0.9258, 0.0247, 0.8614], ["Si", 0.7044, 0.7066, 0.2939], ["Si", 0.427, 0.406, 0.3622], ["O", 0.4211, 0.1303, 0.5107], ["N", 0.2374, 0.5044, 0.4991], ["Si", 0.6404, 0.5184, 0.8038], ["N", 0.1576, 0.8212, 0.9918], ["Si", 0.7176, 0.0214, 0.6983], ["N", 0.4068, 0.735, 0.3286], ["Si", 0.9516, 0.108, 0.7494], ["Si", 0.7655, 0.7305, 0.0075], ["Si", 0.2413, 0.6607, 0.6558], ["Al", 0.592, 0.487, 0.1545], ["N", 0.1019, 0.658, 0.5989], ["N", 0.5154, 0.6249, 0.1084], ["O", 0.6982, 0.4129, 0.8916], ["N", 0.5222, 0.5549, 0.8747], ["N", 0.5248, 0.3696, 0.0594], ["Si", 0.8815, 0.8949, 0.836], ["N", 0.4602, 0.8986, 0.4895], ["Si", 0.8036, 0.459, 0.005], ["O", 0.2292, 0.2126, 0.2211], ["Si", 0.2302, 0.1639, 0.0763], ["Si", 0.7619, 0.1404, 0.1082], ["Si", 0.8281, 0.3533, 0.2252]]}, "run_times": ["r²SCAN and HSE06 on the channel's crystal in our DFT code (8 atoms): 8 s on 16 vCPUs (Intel Xeon).", "melt, quench and vibrations of the glass with PET-MAD, 6 runs (127 atoms): 2,326 to 2,972 s each on 4 vCPUs (AMD EPYC).", "r²SCAN relaxation of the glass in our DFT code, 6 runs (127 atoms): 97 to 188 s each on 16 vCPUs (AMD EPYC, Intel Xeon).", "levels of the glass in our DFT code, once with HSE06 and twice with dielectric-dependent PBE0, 6 runs (127 atoms): 137 to 743 s each on 16 vCPUs (AMD EPYC, Intel Xeon).", "melt and quench of the insulator on the channel with PET-MAD, 10 runs (299 atoms): 619 to 1,753 s each on 16 vCPUs (AMD EPYC, Intel Xeon).", "r²SCAN relaxation of the stack in our DFT code, 10 runs (395 atoms): 147 to 484 s each on 16 vCPUs (Intel Xeon)."]}